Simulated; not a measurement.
{"formula": "BaCO3", "space_group": "Pnma", "property": "point defect", "of": {"defect": "S on O's site", "site": ["O", "4c", 0.0892, 0.25, 0.6001]}, "method": {"name": "r²SCAN supercell at one k-point, searched from several starting structures in PBEsol, relaxed in VASP, given its energies by single points in our DFT code, corrected for its size, and set against HSE06's band edges", "program": "VASP 6.6.1 for the supercells' structures, with our DFT code for their energies, our DFT code for the band edges and the permittivity, and pydefect 0.10.1 for the correction", "known_error": "This sort of defect wasn't checked systematically, but donors' levels deeper than 0.1 eV were 0.4 eV from measured ones on average, and anion vacancies' 0.6 eV, and localised holes were up to 0.8 eV too deep; formation energies were 0.5 eV off for Schottky and Frenkel pairs, nearly all in halides, and a like calculation of neutral oxygen vacancies was 0.8 eV off. All those tests but the oxygen vacancies' had VASP's energies for the supercells, and not our DFT code's. The cells weren't relaxed again in our DFT code, which would usually change the energies only slightly. A capture's relaxation and emission peak are more sensitive to that."}, "notes": ["An electron that might trap itself beside it wasn't sought. Only the nearest neighbours are listed, so longer bonds may be left out. HSE06 often makes so wide a gap too narrow, by a few tenths of an eV or, in the widest, by over 2 eV, so levels may lie further from one edge or both than is given, and one just inside the true gap may be missed. The edges' error also passes into the formation energies of charged states, and of those with a shallow or localised carrier.", "The remaining notes are on the crystal's structure and ground state.", "The gap in r²SCAN is typically 20 to 30% too narrow, by our tests."], "caution": "Some of these results are doubtful; see the notes after them.", "values": {"host_band_gap_eV": 6.27, "stable_charges": [1, 0], "further_charges_may_be_stable": true, "transition_levels": [{"charges": "+1/0", "above_valence_band_eV": 1.26, "below_conduction_band_eV": 5.01, "kind": "hole localised at the defect"}], "formation_energy_with_fermi_level_at_valence_band_top_eV": {"+1": -0.41, "0": 0.85}, "formation_energy_with_fermi_level_in_mid_gap_eV": 0.85, "growth_for_these_energies": {"favours_the_defect": "most", "chemical_potentials_from_elements_at_0_K_eV": {"S": -0.04, "O": -2.42}, "in_equilibrium_with": ["elemental C", "solid BaS₃ from the Materials Project"]}, "unpaired_electrons": {"+1": 1, "0": 0}, "capture_of_a_carrier": {"charge_before": 1, "captures": "electron", "zero_phonon_line_eV": 5.01, "relaxation_energy_eV": 0.97, "mean_phonon_energy_meV": 72, "huang_rhys_factor": 13.5, "classical_barrier_to_nonradiative_capture_eV": 4.19, "emission_peak_if_radiative_eV": 4.04, "emission_width_at_300_K_eV": 0.66}}, "structure": {"cell": {"a": 6.396, "b": 5.332, "c": 8.948}, "sites": [["Ba", "4c", 0.2458, 0.25, 0.0838], ["C", "4c", 0.0823, 0.25, 0.7441], ["O", "4c", 0.0892, 0.25, 0.6001], ["O", "8d", 0.0825, 0.0406, 0.8163]], "relaxed_in": "r²SCAN", "starting_structure": "a measured one from the Crystallography Open Database"}, "ground_state": {"method": "r²SCAN", "program": "our DFT code", "energy_above_hull_meV_per_atom": 0, "magnetic_order": "none"}, "notes_on_the_results": {"notes": ["Charges from +2 to −2 were calculated, in a supercell of 80 atoms whose images lie 11.0 Å apart. There, at one mean-value k-point, away from Γ, VASP relaxed 17 defect structures with PBEsol, and then, with r²SCAN, the best at each charge that the defect held. A relaxation stops, often at its first step in the second functional, once it is predicted to gain under 4 meV more in the first or 8 meV in the second, and that gain is counted. One that runs out of steps may have up to 50 meV left. The size correction (after Kumagai and Oba) uses a static permittivity of 6.9 to 7.8 by axis. Of two sites it is on the one that is lowest at a charge of 0, by 0.17 eV in PBEsol. Its other charges were started only there, and on another site its levels may differ.", "Aligned by the mean electrostatic potential, HSE06's valence-band top lies 0.88 eV below r²SCAN's, and its conduction-band bottom 0.43 eV above r²SCAN's, whose gap is 4.96 eV with the supercell's settings. Unless it is said below, a deep level stays put while those edges move, so its depth changes by that edge's shift.", "The formation energies and levels are from single points in our DFT code with r²SCAN, at the same k-point, on the structures that VASP relaxed: the perfect cell's and the defect's at charges of +2, +1, 0, −1 and −2, and also as the trapped hole distorts it. The elements' energies are our DFT code's too, as the chemical potentials are. The structures, the spins, the orbitals that decide which states count and the relaxation that follows a capture are VASP's. So are r²SCAN's own gap and band edges above, and the energy by which the perfect crystal traps a carrier, which therefore compares only roughly with the energies here.", "At the level (+1/0) the hole is localised on a single S (one with 4 Ba and 1 C neighbours). Its energy is taken from the orbital that it empties, in the distorted cell with that orbital filled, since r²SCAN would spread it out, and moves with the valence-band top from r²SCAN to HSE06.", "At a charge of 0, it has 1 C at 1.74 Å, where O had 1 C at 1.29 Å, and lies 0.5 Å off the site. At a charge of −2, it has 5 Ba at 2.97 to 3.15 Å, 8 O at 3.22 to 3.57 Å and 3 C at 3.29 to 3.62 Å, where O had 1 C at 1.29 Å, 3 Ba at 2.74 to 2.87 Å and 4 O at 3.42 Å, and lies 1.9 Å off the site, and 2 O atoms have moved 1.3 Å away from the defect's site. At a charge of +1 the defect has the localised hole. 64% of its orbital is on one S, with 16% in all on two O nearby. The S's bond to C, of 1.74 Å, hardly changes, and its 4 bonds to Ba, of 2.96 to 4.00 Å, lengthen by between 0.04 and 0.14 Å.", "At a charge of +1 the defect can capture an electron from the conduction-band bottom, which frees 5.01 eV. The atoms then move, by 3.7 amu^½ Å in mass-weighted distance, and give 0.97 eV to phonons, so the emission peaks at 4.04 eV. Of that relaxation, 0.44 eV is the correction for the cell's size, mostly for the ions' polarisation beyond it. The motion and its forces are only those within the cell. By the forces that set off that motion, the phonons' mean energy is 72 meV, and so the Huang–Rhys factor is 14. That makes the band 0.62 eV wide at half its height in the cold, and 0.66 eV at 300 K. The two states' parabolas cross 4.2 eV up, which is the classical barrier to capture without light. Any error in HSE06's gap passes into these energies. Stiff modes rule the phonons' mean energy, so the Huang–Rhys factor is a lower bound. The electron is taken from its band's edge, though by this method it first traps itself in this crystal, by 1.01 eV, which would lower the zero-phonon line by as much. In our tests in GaN, this method's emission peaks were 0.15 to 0.9 eV too low.", "At a charge of −2, but for the move of the conduction-band bottom to HSE06's, electrons are bound hardly more deeply than in the perfect crystal, if at all, and may lie on the host. So that charge isn't counted. By this method a hole also traps itself in the perfect crystal, by 0.82 eV, so no more than the rest of its depth binds it to the defect. Whether a charge more negative than 0 is stable isn't known, since that turns on an energy that this method can't give.", "These numbers aren't settled, and are only for information. With the Fermi level at the valence-band top, the formation energy came out at 6.49 eV at a charge of −1 and 10.92 eV at −2. Counted from the valence-band top, the runs put the level (0/−2) at 5.04 eV.", "O₂ is taken as no richer than at 1000 K and 1 bar, and all else is at 0 K. With the Fermi level less than 0.41 eV above the valence-band top its energy is below zero, so it would form until it had pushed the Fermi level back. The supercell's shape and volume were held, and the strain around this S reaches its images, so the formation energies may be too high or too low."]}, "run_times": {"this_property": ["Our DFT code, r²SCAN single point, 8 runs: from 11 s (20 atoms, 36 k-points) to 58 s (80 atoms, 1 k-point, spin-polarised, charged cell) on 4 vCPUs, summing to 5.0 min.", "Our DFT code, HSE06 single point (20 atoms, 24 k-points): 39 s on 16 vCPUs (AMD EPYC).", "Our DFT code, r²SCAN single point with band energies, 2 runs (20 atoms, 90 k-points): 13 s (bands at 4 k-points) and 22 s (bands at 14 k-points) on 4 vCPUs.", "Our DFT code, r²SCAN DFPT Γ-point phonons, permittivity and Born charges with their ground state (20 atoms, 36 k-points, further k-points of its own for the field's response): 31 s on 16 vCPUs (AMD EPYC).", "pydefect, finite-size charge corrections, 24 runs: 2 to 7 s each on 4 vCPUs, summing to 70 s.", "Its runs, timed or not, include those on the perfect crystal, and any on an element, but not those behind its hull of competing phases."]}}